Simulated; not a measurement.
{"material": "amorphous SiO₂/largely crystalline HfO₂ with an oxide layer of 75% Pm and 25% Sn", "family": "dipole layers between amorphous silica and largely crystalline hafnia", "design": {"dopant": "Sn", "codopant": "Pm", "share": 75}, "added_cations_1e14_per_cm2": {"Pm": 5.44, "Sn": 1.81}, "method": "Learned potentials made this structure. NEP89 quenched the two films, and PET-MAD relaxed them, and then, with every mass set to 25 u, melted the middle of the stack at 5000 K, held it at 3200 K for 4.5 ps, cooled it to 1400 K in 9 ps and then to 100 K, and relaxed it. r²SCAN in our DFT code at 500 eV (PAW, Γ point, dipole correction) then relaxed it for up to 12 steps, towards 0.12 eV/Å. Atoms tagged 0 stayed where the potentials put them, and those tagged 2 moved as one body. The undoped stacks' and crystalline oxides' values were calculated beforehand in our DFT code, with the same PAW files. A threshold shift is the vacuum step of a blank, which is the same stack with a layer of HfO₂, less this stack's. The learned potential is poor for open 4f shells, so it melted La in place of Pm, and only the DFT relaxation tells the two apart. There Pm is trivalent, with its 4f electrons held in the core, so their levels are left out of the gap.", "check_against_measurements": "This method missed its check: for six elements, differences between mean shifts were 0.32 V off, where 0.25 was allowed and predicting no change gives 0.44. That supports a large change's direction, and not its size. The other quantities are unchecked. No measured shift was compared for Pm. No measured shift was compared for Sn.", "limits": "There is no silicon channel, gate metal or fixed charge, and the layer was put at the interface by hand. The potentials have no explicit long-range electrostatics. PET-MAD's energies favour large dipoles more than r²SCAN's do, so it probably exaggerates differences between layers. The slab's free faces can set its gap. The melt's height is fixed by an assumed volume for each oxide, which the added thickness mostly repeats.", "note": "This is one small glass. Its step scatters from glass to glass by 0.6 to 1.2 V, depending on the layer, so only the mean of many is a prediction. A state's shares are as our DFT code divides it among the atoms, and another division would give other shares.", "caution": "Some of these results are doubtful; see the notes after them.", "zero_of_the_shifts": "The blank only adds HfO₂ to HfO₂, which should shift nothing, yet its vacuum step lies 0.26 ± 0.05 V from that of the stack with no layer, for an unknown cause. So the zero of these shifts is unsure by about that much, and those from the blank were mostly more negative than the measured ones.", "threshold_shift_of_all_cells_V": {"mean": -0.425, "standard_error": 0.08, "cells": 123, "mean_from_the_stack_with_no_layer": -0.168}, "r2SCAN": {"vacuum_step_hafnia_less_silica_eV": -1.252, "slab_gap_eV": 3.223, "highest_filled_state_shares": {"O": 0.93, "Si": 0.0, "Hf": 0.04, "Pm": 0.03, "Sn": 0.0}, "lowest_empty_state_shares": {"O": 0.58, "Si": 0.05, "Hf": 0.02, "Pm": 0.03, "Sn": 0.32}, "threshold_shift_V": -0.524, "largest_force_left_eV_per_angstrom": 1.048, "dopants": {"Pm": {"effective_coordination_number": 5.68, "oxygen_bond_angstrom": 2.372, "share_of_its_oxygens_on_Si": 0.5, "share_of_its_oxygens_on_Hf": 0.67}, "Sn": {"effective_coordination_number": 5.19, "oxygen_bond_angstrom": 2.032, "share_of_its_oxygens_on_Si": 0.67, "share_of_its_oxygens_on_Hf": 0.33}}, "Si_O_Si_bridges": 38, "oxygens_on_one_Si": 20, "O_O_bonds": 0}, "structure_from_the_learned_potentials": {"cell_angstrom": [10.5, 10.5, 30.0], "elements": "O O Si O Si Si Si O O O O Si O O O O O O O Si O Si O Si O Si Si O O Si O Si O O O O O Si O O Si O Si Si O O Si O O O O Si Si O O O Si O Si O O O O O O O O Si O Si Si O O O O O Hf O O Hf Hf Hf O O Hf O O O O O Hf O O Hf Hf Hf Hf O O O O O Hf O Hf O O O Hf O O O O O O O Hf Hf Hf Hf Hf O Hf Hf O O O O O O Hf O O Hf O O O Hf O O Hf O O O Pm O Pm O O O Pm Sn Pm O O O O Pm O O O Sn O O Pm", "tags": "101011100100100101101010100100100100001110111010000001001110011101100010112121111111211222211212121111211221211222221111112121111111211112211111111111111111111111111", "positions_angstrom": [[3.61, 1.25, 10.077], [4.858, 1.587, 7.768], [4.781, 6.548, 9.661], [4.294, 5.002, 6.847], [0.446, 4.049, 11.669], [1.039, 1.492, 13.051], [3.535, 7.785, 18.557], [9.667, 4.363, 6.251], [8.791, 8.791, 8.394], [2.422, 1.077, 12.297], [9.619, 6.216, 7.914], [8.195, 3.984, 6.872], [3.759, 5.492, 10.34], [8.882, 0.385, 5.3], [7.023, 5.058, 6.516], [9.972, 4.32, 10.427], [2.601, 3.229, 6.035], [1.173, 6.755, 14.805], [8.04, 2.667, 10.838], [2.325, 1.642, 6.136], [7.79, 7.561, 12.155], [7.65, 1.052, 6.146], [2.966, 5.582, 12.932], [9.894, 7.629, 8.651], [6.915, 10.349, 14.709], [5.708, 5.776, 7.103], [1.197, 8.036, 6.375], [6.416, 2.75, 16.677], [0.794, 8.129, 7.972], [0.125, 5.529, 6.821], [5.595, 7.018, 10.991], [8.999, 10.402, 8.4], [2.305, 1.253, 7.739], [1.471, 7.764, 12.406], [0.942, 1.291, 5.393], [7.701, 0.554, 7.698], [5.988, 5.991, 8.691], [3.509, 1.893, 8.646], [6.247, 0.815, 10.991], [8.369, 7.1, 14.977], [3.354, 4.603, 11.634], [0.524, 9.231, 5.522], [8.004, 0.874, 14.094], [1.538, 6.336, 13.306], [0.376, 5.312, 12.71], [8.339, 3.732, 8.469], [6.806, 6.741, 14.711], [3.242, 3.494, 8.655], [4.696, 9.592, 7.212], [5.389, 7.23, 6.442], [7.774, 2.646, 6.093], [4.857, 0.524, 6.51], [4.173, 8.086, 7.119], [7.513, 5.179, 10.835], [3.883, 7.493, 8.613], [3.593, 0.827, 5.527], [8.412, 4.04, 10.082], [1.971, 3.881, 11.202], [6.851, 6.337, 11.794], [1.544, 5.079, 7.481], [6.196, 0.616, 5.612], [8.352, 0.508, 12.506], [1.313, 1.993, 14.538], [10.09, 7.516, 10.219], [0.556, 6.672, 5.754], [8.862, 0.281, 10.024], [0.086, 2.574, 12.317], [10.387, 0.167, 5.88], [2.803, 8.039, 6.259], [2.924, 4.26, 7.25], [7.806, 1.104, 11.049], [10.269, 0.291, 7.49], [7.501, 2.946, 20.24], [8.551, 1.05, 21.858], [6.152, 4.477, 22.877], [8.272, 4.748, 17.963], [1.877, 6.224, 23.853], [3.104, 0.71, 19.967], [1.8, 3.529, 18.312], [1.555, 6.211, 20.204], [6.761, 6.163, 18.05], [3.914, 0.54, 18.032], [2.71, 1.212, 16.637], [8.565, 7.888, 21.884], [9.562, 0.975, 23.631], [8.129, 7.759, 17.969], [0.642, 0.926, 20.595], [6.151, 0.977, 22.884], [8.348, 2.725, 23.978], [3.207, 7.975, 23.815], [7.04, 6.23, 22.258], [5.592, 4.672, 18.716], [4.247, 2.542, 18.442], [1.878, 9.721, 23.857], [4.182, 7.966, 22.046], [7.041, 2.726, 22.259], [1.421, 2.845, 20.183], [8.346, 6.219, 23.974], [7.63, 6.281, 20.129], [3.225, 7.93, 20.164], [10.19, 9.674, 18.996], [2.597, 6.44, 18.274], [9.564, 4.476, 23.618], [5.791, 0.569, 18.771], [3.663, 4.453, 18.162], [3.203, 0.973, 23.804], [0.126, 2.717, 22.915], [0.626, 7.987, 20.658], [7.041, 9.727, 22.262], [8.532, 4.552, 21.89], [5.092, 6.225, 21.46], [8.346, 9.721, 23.984], [0.125, 6.223, 22.918], [0.125, 9.721, 22.926], [6.15, 7.977, 22.885], [0.838, 4.47, 24.691], [4.149, 4.468, 21.978], [4.111, 0.95, 21.928], [6.279, 2.535, 18.63], [9.08, 4.56, 19.883], [1.648, 2.983, 16.312], [0.095, 4.268, 16.023], [9.563, 7.975, 23.627], [9.103, 7.995, 19.851], [3.205, 4.477, 23.803], [2.61, 6.271, 22.017], [3.415, 4.085, 16.192], [2.592, 9.699, 21.985], [0.25, 1.66, 17.034], [0.547, 4.563, 20.798], [4.946, 9.818, 14.508], [5.1, 9.71, 21.451], [0.837, 0.975, 24.7], [9.171, 0.865, 19.845], [7.619, 2.441, 14.214], [3.074, 4.572, 20.186], [2.6, 2.672, 21.954], [1.876, 2.722, 23.851], [0.836, 7.97, 24.698], [7.873, 9.679, 20.27], [1.598, 9.719, 20.121], [9.956, 2.782, 19.484], [10.208, 6.247, 19.109], [5.07, 2.7, 21.384], [5.447, 3.481, 14.681], [2.85, 9.528, 14.708], [10.036, 6.355, 16.421], [0.529, 10.39, 13.15], [5.068, 7.532, 18.165], [4.88, 1.348, 13.815], [7.123, 9.851, 17.195], [2.41, 9.485, 12.795], [8.824, 2.765, 16.369], [4.426, 3.475, 12.124], [4.316, 9.717, 12.371], [6.493, 5.742, 13.345], [9.231, 0.565, 15.125], [9.562, 8.693, 11.967], [4.933, 10.07, 16.51], [5.759, 7.973, 14.638], [8.131, 1.271, 18.156], [4.486, 1.332, 11.824], [6.401, 5.788, 16.024], [2.702, 9.186, 18.151], [0.902, 10.363, 15.95]]}, "structure_after_r2SCAN": {"cell_angstrom": [10.5, 10.5, 30.0], "elements": "O O Si O Si Si Si O O O O Si O O O O O O O Si O Si O Si O Si Si O O Si O Si O O O O O Si O O Si O Si Si O O Si O O O O Si Si O O O Si O Si O O O O O O O O Si O Si Si O O O O O Hf O O Hf Hf Hf O O Hf O O O O O Hf O O Hf Hf Hf Hf O O O O O Hf O Hf O O O Hf O O O O O O O Hf Hf Hf Hf Hf O Hf Hf O O O O O O Hf O O Hf O O O Hf O O Hf O O O Pm O Pm O O O Pm Sn Pm O O O O Pm O O O Sn O O Pm", "tags": "101011100100100101101010100100100100001110111010000001001110011101100010112121111111211222211212121111211221211222221111112121111111211112211111111111111111111111111", "positions_angstrom": [[3.571, 1.239, 10.073], [4.858, 1.587, 7.768], [4.857, 6.629, 9.668], [4.294, 5.002, 6.847], [0.515, 4.168, 11.554], [1.056, 1.594, 12.951], [4.21, 8.236, 18.025], [9.667, 4.363, 6.251], [8.791, 8.791, 8.394], [2.571, 1.307, 12.459], [9.619, 6.216, 7.914], [8.195, 3.984, 6.872], [3.876, 5.564, 10.346], [8.882, 0.385, 5.3], [7.023, 5.058, 6.516], [10.017, 4.422, 10.329], [2.601, 3.229, 6.035], [1.176, 7.128, 14.523], [8.172, 2.692, 10.848], [2.325, 1.642, 6.136], [7.997, 7.446, 12.302], [7.65, 1.052, 6.146], [2.989, 5.737, 12.834], [9.894, 7.629, 8.651], [7.138, 10.099, 14.439], [5.708, 5.776, 7.103], [1.197, 8.036, 6.375], [6.907, 3.241, 16.288], [0.794, 8.129, 7.972], [0.125, 5.529, 6.821], [5.747, 7.141, 10.952], [8.999, 10.402, 8.4], [2.305, 1.253, 7.739], [1.532, 7.929, 12.138], [0.942, 1.291, 5.393], [7.701, 0.554, 7.698], [5.988, 5.991, 8.691], [3.509, 1.893, 8.646], [6.339, 0.891, 10.928], [7.799, 6.893, 15.375], [3.41, 4.694, 11.612], [0.524, 9.231, 5.522], [8.188, 0.741, 14.007], [1.568, 6.532, 13.082], [0.425, 5.452, 12.571], [8.339, 3.732, 8.469], [6.347, 6.677, 14.674], [3.242, 3.494, 8.655], [4.696, 9.592, 7.212], [5.389, 7.23, 6.442], [7.774, 2.646, 6.093], [4.857, 0.524, 6.51], [4.173, 8.086, 7.119], [7.535, 5.175, 10.841], [3.883, 7.493, 8.613], [3.593, 0.827, 5.527], [8.462, 4.07, 10.065], [2.044, 3.99, 11.117], [6.945, 6.377, 11.792], [1.544, 5.079, 7.481], [6.196, 0.616, 5.612], [8.511, 0.429, 12.398], [1.021, 2.003, 14.501], [10.066, 7.493, 10.209], [0.556, 6.672, 5.754], [8.936, 0.288, 9.998], [0.157, 2.69, 12.177], [10.387, 0.167, 5.88], [2.803, 8.039, 6.259], [2.924, 4.26, 7.25], [7.902, 1.132, 11.019], [10.269, 0.291, 7.49], [8.085, 3.518, 19.725], [9.235, 1.444, 21.242], [6.83, 4.89, 22.304], [8.765, 5.049, 17.48], [2.555, 6.636, 23.281], [3.742, 1.093, 19.522], [2.287, 4.108, 17.802], [2.264, 6.574, 19.587], [7.268, 6.516, 17.504], [4.386, 1.023, 17.6], [2.957, 1.461, 16.289], [9.221, 8.331, 21.313], [10.24, 1.387, 23.059], [8.74, 8.161, 17.471], [1.326, 1.298, 19.998], [6.829, 1.389, 22.312], [9.026, 3.137, 23.406], [3.885, 8.388, 23.243], [7.718, 6.642, 21.686], [6.112, 5.098, 18.325], [4.719, 2.992, 17.866], [2.556, 10.133, 23.285], [4.869, 8.366, 21.496], [7.719, 3.138, 21.687], [2.05, 3.308, 19.677], [9.024, 6.632, 23.402], [8.269, 6.7, 19.581], [3.906, 8.311, 19.631], [10.861, 9.99, 18.366], [3.357, 6.87, 17.667], [10.242, 4.888, 23.046], [6.246, 1.023, 18.415], [4.288, 4.904, 17.368], [3.881, 1.385, 23.232], [0.804, 3.13, 22.343], [1.272, 8.327, 20.09], [7.719, 10.139, 21.69], [9.208, 4.996, 21.35], [5.772, 6.639, 20.901], [9.024, 10.133, 23.412], [0.803, 6.635, 22.346], [0.803, 10.133, 22.354], [6.828, 8.389, 22.313], [1.516, 4.883, 24.119], [4.808, 4.889, 21.361], [4.801, 1.357, 21.367], [6.776, 2.99, 18.251], [9.688, 4.978, 19.367], [1.91, 3.219, 16.033], [0.358, 4.463, 15.611], [10.241, 8.388, 23.055], [9.745, 8.375, 19.284], [3.883, 4.889, 23.231], [3.285, 6.656, 21.437], [3.706, 4.053, 15.541], [3.29, 10.063, 21.447], [0.545, 1.926, 17.066], [1.197, 5.041, 20.274], [5.087, 9.889, 14.308], [5.785, 10.112, 20.897], [1.515, 1.388, 24.128], [9.909, 1.261, 19.136], [7.846, 2.311, 14.022], [3.728, 4.977, 19.563], [3.276, 3.106, 21.388], [2.554, 3.134, 23.279], [1.514, 8.382, 24.126], [8.531, 10.076, 19.613], [2.261, 10.062, 19.656], [10.544, 3.211, 19.196], [10.849, 6.621, 18.442], [5.74, 3.091, 20.752], [5.699, 3.483, 14.379], [2.967, 9.676, 14.601], [10.173, 6.518, 16.045], [0.582, 10.478, 12.834], [5.794, 8.131, 17.696], [5.158, 1.398, 13.656], [7.499, 10.157, 17.028], [2.457, 9.619, 12.707], [9.207, 2.895, 15.885], [4.48, 3.556, 12.084], [4.339, 9.831, 12.2], [6.407, 5.691, 13.286], [9.33, 0.481, 15.171], [9.634, 8.766, 11.842], [5.337, 10.397, 16.233], [5.469, 7.944, 14.324], [8.522, 1.717, 17.744], [4.56, 1.415, 11.739], [5.722, 5.843, 15.932], [3.235, 9.582, 17.717], [1.182, 10.573, 15.959]]}, "notes_on_the_results": {"known_limit": "Where our DFT code holds a lanthanide's 4f shell in the core, it uses pslibrary's PAW files with an added f projector. That projector was set by agreement with VASP, so a repeat in VASP isn't wholly independent. "}, "run_times": ["melt and quench of 2 cells with the learned potential PET-MAD, 64 runs (165 atoms): 2,199 to 6,314 s each on 4 vCPUs (AMD EPYC, Intel Xeon).", "r²SCAN relaxation in our DFT code, 126 runs (165 atoms): 157 to 1,215 s each on 16 vCPUs (AMD EPYC, Intel Xeon).", "HSE06 single point in our DFT code, 4 runs (165 atoms): 413 to 1,012 s each on 16 vCPUs (AMD EPYC, Intel Xeon)."]}